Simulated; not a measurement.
{"step": "CH3OH* → CH3* + OH*", "face": "W(110)", "about": "Part of a network of reactions for the thermal atomic layer deposition of W on itself. The slab was cut from the crystal at rev-vdW-DF2's lattice (a = 3.172 Å), and is 6.7 Å thick, with its lowest 50% of atoms held. In rev-vdW-DF2's tests of this slab with Cl, CO and an adatom, a finer k-mesh than the energies' moved an energy of adsorption by up to 0.04 eV (2.1%), a wider cell (where the site was the same) by 0.010 eV (0.5%), and more held layers by 0.02 eV (0.8%), where the percentages are of those energies' mean size.", "method": "Plane-wave PAW DFT in our DFT code. rev-vdW-DF2 made the structures and vibrations, from starts that learned potentials proposed, and r²SCAN+rVV10, optB88-vdW and RPBE are single points on those structures. optB88-vdW is close kin to rev-vdW-DF2, so their agreement shows little, and RPBE has no dispersion, so it binds large fragments too weakly. A star marks what is adsorbed. Each fragment is alone in its cell on a clean face, where a film that grows is crowded and rough. Energies are electronic, with no zero-point energy unless they say so. The slab is W64, with its lowest 32 atoms held, in a cell of 1.14 nm² by 22.5 Å, with a dipole correction. Its k-mesh is 3×3 for structures and 3×3 for energies, which are extrapolated from a Gaussian smearing of 0.2 eV. Each energy had a search for lower electronic states. rev-vdW-DF2's also tested for a magnet, and the other methods have spin only where it found one. Wavenumbers are with the slab held still, so by the reduced mass the stretch of a bond to one of its atoms is too low, by up to about half where that atom is much the lighter. Reactants and products are each at their lowest found, and apart, from runs that aren't among those timed here. Free molecules and solids were relaxed in rev-vdW-DF2 too, in cells and meshes of their own, and each method has one cutoff for them and the slab. Atoms count as bonded within 1.22 times the sum of their covalent radii plus 0.1 Å, and hollows of different stacking aren't told apart.", "search": "The learned potential PET-MAD began 18 scans and 40 guesses with the bonds half made, and refined the lowest, which it also tried at 24 other places. Another learned potential climbed from 32 copies of the lowest tops. DFT tried 3 of the lowest paths, and a lower one may exist. Moves between sites and conformers are taken to be faster than the step. One calculator jumped between all these structures, which is the likely cause of any warning on its trajectory's energy.", "known_errors": ["Against 15 barriers of small molecules on Ru, Rh, Ir and NiAl, derived from measurements (three are those of functionals that match molecular beams, one of them RPBE), the mean absolute error was 0.41 eV (46% of the mean size) in rev-vdW-DF2, 0.50 (55%) in r²SCAN+rVV10, 0.35 (39%) in optB88-vdW and 0.16 (18%) in RPBE. On average rev-vdW-DF2 put the 7 from the gas 0.56 eV (77%) too low, the 5 splittings on the surface 0.29 eV (31%) too low and the 3 recombinations 0.28 eV (22%) too high. In rev-vdW-DF2, 29 differences between them of over 0.2 eV (0.87 on average) were 58% off, and 86% had the right sign. So rev-vdW-DF2 missed our pass mark (0.2 eV and 25%, with differences under 50% off and 85% right in sign). RPBE met it. Trends between faces are barely tested. No measured case had a halogen, a precursor or a large ligand, or was on Mo or a silicide.", "A random 162 steps were searched again on PET-MAD alone, about three times as hard and from another seed. In rev-vdW-DF2 its top was over 0.1 eV lower (about 14% of a typical barrier) in 24, and that much higher in 11. Only 10 of the lower ones were converged saddles that lead to the products, and those were at most 0.5 eV lower.", "As a test of the program alone, VASP made r²SCAN+rVV10 single points on the same structures for 1099 steps of smaller fragments without spin. Its barriers differed from our DFT code's by a mean 0.004 eV (0.6% of their mean size), and by at most 0.03."], "outcome": "The top is a saddle that was converged on DFT's forces, with a negative curvature along its mode. DFT relaxations from its two sides gave the structures before and after it. Those could stop at 0.05 eV/Å, so either may be a shelf and no true minimum.", "top_above_the_reactants_eV": {"rev-vdW-DF2": 1.04, "r²SCAN+rVV10": 0.99, "optB88-vdW": 1.0, "RPBE": 1.14, "range": "0.15 eV, 14% of their mean size (0.05 eV without RPBE)"}, "top_above_the_free_molecule_eV": {"rev-vdW-DF2": 0.14, "r²SCAN+rVV10": -0.06, "optB88-vdW": 0.08, "RPBE": 0.81, "range": "0.87 eV, 319% of their mean size (0.20 eV without RPBE)", "signs": "differ"}, "reaction_energy_eV": {"rev-vdW-DF2": -1.84, "r²SCAN+rVV10": -2.13, "optB88-vdW": -1.73, "RPBE": -1.46, "range": "0.67 eV, 37% of their mean size (0.40 eV without RPBE)", "signs": "agree"}, "rates": {"about": "By transition-state theory, at kT/h over the highest in free energy of the top and the two sides, with no tunnelling, diffusion or count of equivalent paths. Where two fragments meet, a constant is per site, and is to be multiplied by both coverages. The adsorbate's atoms vibrate harmonically on a rigid slab, with imaginary modes and those under 50 cm⁻¹ raised to that, which understates the entropy of what is loosely bound.", "°C": [200, 300, 400], "forward": {"rev-vdW-DF2_zero_point_change_to_the_top_eV": -0.17, "rev-vdW-DF2_prefactor_over_the_top_at_300_°C_per_s": "1.2e+13", "log10_rate_constant_per_s": {"rev-vdW-DF2": [3.7, 5.4, 6.7], "r²SCAN+rVV10": [4.2, 5.9, 7.0], "optB88-vdW": [4.1, 5.8, 7.0], "RPBE": [2.7, 4.6, 5.9], "range": [1.5, 1.3, 1.1], "range_without_RPBE": [0.5, 0.5, 0.3]}}, "backward": {"rev-vdW-DF2_zero_point_change_to_the_top_eV": -0.01, "rev-vdW-DF2_prefactor_over_the_top_at_300_°C_per_s": "2.8e+14", "log10_rate_constant_per_s": {"rev-vdW-DF2": [-16.2, -10.8, -7.0], "r²SCAN+rVV10": [-18.8, -12.9, -8.8], "optB88-vdW": [-14.7, -9.5, -5.9], "RPBE": [-13.2, -8.3, -4.9], "range": [5.6, 4.6, 3.9], "range_without_RPBE": [4.1, 3.4, 2.9]}}, "from_the_gas": {"about": "Of an ideal gas that is trapped at every collision, and then either leaves or takes this step, on 15 sites a nm².", "collisions_per_site_and_s_at_10_Pa": [14000.0, 13000.0, 12000.0], "log10_chance_per_collision": {"rev-vdW-DF2": [-3.5, -3.3, -3.0], "r²SCAN+rVV10": [-1.4, -1.5, -1.6], "optB88-vdW": [-2.9, -2.7, -2.6], "RPBE": [-10.7, -9.2, -8.1], "range": [9.3, 7.7, 6.5], "range_without_RPBE": [2.1, 1.8, 1.4]}}}, "in_rev-vdW-DF2": {"apart": {"CH3OH*": "O to 1 W", "CH3*": "C to 3 W", "OH*": "O to 3 W"}, "along_the_path": {"before": {"eV_against_the_top_on_the_structures_mesh": -0.95, "parting_C1–O5_Å": 1.47, "bonded": "O to 2 W"}, "top": {"eV_against_the_top_on_the_structures_mesh": 0.0, "parting_C1–O5_Å": 2.17, "bonded": "O to 2 W"}, "after": {"eV_against_the_top_on_the_structures_mesh": -2.81, "parting_C1–O5_Å": 3.43, "bonded": "C to 3 W; O to 2 W"}}, "at_the_top": {"bonds_to_the_slab_Å": {"O5–W(s)": [2.18, 2.2]}, "own_bonds_Å": {"C1–H2": 1.09, "C1–H3": 1.09, "C1–H4": 1.09, "O5–H6": 0.99}, "bader_charge_e": -0.46, "bader_charges_e": {"C1": -0.02, "H2": 0.06, "H3": 0.03, "H4": 0.05, "O5": -1.11, "H6": 0.54}, "work_function_eV": {"clean": 5.02, "with_it": 4.52}, "d_band_centre_of_the_bonded_atoms_when_clean_eV": 0.0, "moment_of_the_cell_μB": 0.52, "largest_move_of_a_slab_atom_Å": 0.06, "wavenumbers_cm-1": "362i 59 74 108 154 260 344 492 578 654 694 879 1342 1358 2989 3146 3197 3412", "structure_Å": "C1 0.00 0.00 3.13; H2 1.07 0.01 3.30; H3 -0.44 -0.90 2.70; H4 -0.64 0.60 3.77; O5 -0.02 1.66 1.73; H6 -0.08 2.49 2.26; W(s) -1.40 1.73 0.04; W(s) 1.39 1.68 0.04"}}, "notes": ["The top's structure and vibrations were found without spin. Its single point has spin, which lowers it by 0.04 eV in rev-vdW-DF2.", "No barrier was sought between the gas and its adsorbed state."], "doubts": ["Some of these results are doubtful; see the notes after them."], "notes_on_the_results": {"doubts": ["The top has a force of 0.41 eV/Å in the run that gave its energy."]}, "run_times": ["a search for a fragment's poses with the learned potential PET-MAD (70 atoms): 102 s on 16 vCPUs (Intel Xeon).", "a search for a step's saddles with the learned potential PET-MAD (70 atoms): 2,331 s on 16 vCPUs (Intel Xeon).", "rev-vdW-DF2 search for a saddle and its ends in our DFT code, with the learned potential PET-MAD choosing the steps, 2 runs (70 atoms): 895 to 952 s each on 16 vCPUs (AMD EPYC).", "rev-vdW-DF2 relaxation of a slab in our DFT code (64 atoms): 78 s on 16 vCPUs (Intel Xeon).", "rev-vdW-DF2 single point on a slab in our DFT code, with a search for lower electronic states, 3 runs (64 to 70 atoms): 35 to 1,525 s each on 16 vCPUs (AMD EPYC, Intel Xeon).", "r²SCAN+rVV10 single point on a slab in our DFT code, with a search for lower electronic states, 2 runs (64 to 70 atoms): 196 to 892 s each on 16 vCPUs (Intel Xeon).", "optB88-vdW single point on a slab in our DFT code, with a search for lower electronic states, 2 runs (64 to 70 atoms): 75 to 195 s each on 16 vCPUs (AMD EPYC).", "RPBE single point on a slab in our DFT code, with a search for lower electronic states, 2 runs (64 to 70 atoms): 36 to 748 s each on 16 vCPUs (AMD EPYC, Intel Xeon).", "searches for saddles and their ends with a learned potential, and not DFT (70 atoms): 29 s on one shared H100.", "rev-vdW-DF2 force constants of an adsorbate by finite differences in our DFT code (70 atoms): 2,176 s on 16 vCPUs (Intel Xeon)."]}